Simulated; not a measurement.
{"formula": "Sr3Mg3Sn8", "space_group": "Immm", "property": "orbital make-up of the electronic states", "method": {"name": "r²SCAN, with Löwdin's projections of the states", "program": "our DFT code", "known_error": "In our tests on 61 crystals, our DFT code and VASP agreed within 0.05 eV on a centre and 1 point on a share nine times in ten, but another choice of orbitals often changes a share by 10 to 60% of itself, and typically moves a centre by 0.1 eV, or by 0.3 for an early metal's d and 0.7 for a metal's p."}, "notes": ["Our DFT code projects the states on free atoms' orbitals, made orthogonal by Löwdin's method, and our own script averages over energy, so counts and shares are approximate.", "A shell's centre is the mean energy of the middle 80% of its filled states, over all its element's atoms, and its marks are the means around their 10% and 90% points. Its count includes its share of the bonds, so a formally empty shell has one too.", "Energies are from the Fermi level, and states are counted down to −17 eV. A shell may have gaps between its marks, so its centre is a mean and needn't be a level. Weight in a distant band can pull a mark far out, and the centre too.", "Densities of states are of both spins, and are converged to about 5%, except beside narrow peaks and in dips. Those at the Fermi level are averaged over about 0.1 eV, so beside a steep edge they take in its tail.", "The rest of the states lies in shells that aren't named, such as most elements' outer s, or in no orbital, as between the atoms. Most metals' empty p shells aren't projected on, so their neighbours' counts and shares take in part of that weight.", "The empty d shell of Sr is projected on for the shares, and not for the counts.", "The d shell of Sr is wide enough to take in part of the neighbours' states, so its weight at the Fermi level can be too high.", "These states are calculated without spin–orbit coupling, which would split Sn 5p.", "The remaining notes are on the crystal's structure and ground state.", "r²SCAN puts grey tin, the reference for Sn, about 0.1 eV per atom too far below white tin, the metal (against the real difference in Mehl et al., arXiv:2010.07168). So a metal's formation energy can be about 0.1 eV too high for each Sn atom, as our fit to measured intermetallics also finds, with a wide scatter. That changes its energy above the hull only where elemental Sn is a competing phase."], "structure": {"cell": {"a": 4.495, "b": 11.629, "c": 15.639}, "sites": [["Sr", "2a", 0, 0, 0], ["Sr", "4i", 0, 0, 0.2929], ["Mg", "2d", 0.5, 0, 0.5], ["Mg", "4h", 0, 0.2026, 0.5], ["Sn", "8l", 0, 0.3043, 0.1342], ["Sn", "8l", 0, 0.3618, 0.3487]], "relaxed_in": "r²SCAN", "starting_structure": "a calculated one from the Alexandria database"}, "values": {"filled_shells": {"Sn 5s": {"electrons_per_atom": 1.7, "centre_eV": -7.29, "lower_mark_eV": -9.6, "upper_mark_eV": -2.4}, "Sn 5p": {"electrons_per_atom": 3.1, "centre_eV": -2.74, "lower_mark_eV": -6.5, "upper_mark_eV": -0.7}}, "states_at_the_fermi_level_per_eV_per_atom": 0.4, "mean_states_per_eV_per_atom_in_ranges_from_the_fermi_level": {"−1.5 to 0 eV": 0.41, "−0.3 to 0 eV": 0.39, "0 to 0.3 eV": 0.4, "0 to 1.5 eV": 0.5}, "shares_at_the_fermi_level_percent": {"Sn 5p": 56, "Sr 4d": 19, "Sn 5s": 10, "the rest": 16}, "states_at_the_fermi_level_per_eV_per_atom_of_its_element": {"Sr 4d": 0.35, "Sn 5s": 0.067, "Sn 5p": 0.39}}, "ground_state": {"method": "r²SCAN", "program": "our DFT code", "energy_above_hull_meV_per_atom": 129, "magnetic_order": "none"}, "notes_on_the_results": {"notes": ["Within 1.5 eV of the Fermi level the density of states, per eV and atom and averaged over about 0.1 eV, is highest (0.63) at +1.00 eV. Within 1.5 eV of the Fermi level it is lowest (0.36) at −0.85 eV."]}, "run_times": {"this_property": ["Our DFT code, r²SCAN single point with density of states, 2 runs (14 atoms, 9×9×9 k-mesh, 16×16×16 k-mesh for the density of states): 96 s to 2.2 min each on 16 vCPUs (AMD EPYC).", "Of these, the runs added for the analysis of the shells (methods run: r²SCAN) used 26 vCPU-minutes.", "Of these, the runs added for the analysis of the Fermi level (methods run: r²SCAN) used 35 vCPU-minutes.", "A calculation may also rest on runs that weren't added for it."]}}